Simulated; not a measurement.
{"formula": "LiBF4·H2O", "space_group": "Pnna", "property": "refractive index and optical absorption", "method": {"name": "r²SCAN by independent particles, moved to HSE06's gap, without excitons, local fields, phonons or spin–orbit coupling", "program": "dft", "known_error": "In our tests on 54 crystals with direct gaps over 1.2 eV, it missed the refractive index measured below the gap by 3% on average, while Abbe numbers were about a quarter too high, and absorption near the edge was often only half the measured."}, "notes": ["The onsets share the error of HSE06's gap. In our tests on 19 crystals other than halides to which it gave over 6 eV, HSE06 missed the measured gap, mostly an edge of absorption, by 0.65 eV on average, and was usually too narrow.", "The remaining notes are on the crystal's structure and ground state.", "The gap in r²SCAN is typically 20 to 30% too narrow, by our tests."], "structure": {"cell": {"a": 10.081, "b": 13.215, "c": 5.045}, "sites": [["Li", "4c", 0.25, 0, 0.0344], ["Li", "4d", 0.1315, 0.25, 0.25], ["H", "8e", 0.0314, 0.0999, 0.0305], ["H", "8e", 0.1234, 0.1465, 0.8222], ["B", "8e", 0.1284, 0.6252, 0.982], ["O", "8e", 0.1213, 0.1239, 0.0046], ["F", "8e", 0.0144, 0.6854, 0.9909], ["F", "8e", 0.127, 0.5573, 0.1945], ["F", "8e", 0.1302, 0.5713, 0.7416], ["F", "8e", 0.2419, 0.6862, 0.9959]], "relaxed_in": "r²SCAN", "starting_structure": "a calculated one from the Materials Project"}, "values": {"refractive_index_at_long_wavelengths": 1.36, "electronic_permittivity": 1.84, "refractive_index_at_589_nm": 1.36, "refractive_index_at_589_nm_by_polarisation": {"along a": 1.37, "along b": 1.35, "along c": 1.37}, "birefringence_at_long_wavelengths": 0.018, "birefringence_at_589_nm": 0.018, "abbe_number": 140, "onset_of_direct_absorption_at_1_per_μm_eV": 9.66, "onset_above_band_gap_eV": 0.24, "onset_of_direct_absorption_at_10_per_μm_eV": 11.19, "direct_absorption_at_589_nm_per_μm": 0, "efficiency_of_an_ideal_solar_cell_0.5_μm_thick_by_direct_absorption_percent": 0.0}, "ground_state": {"method": "r²SCAN", "program": "dft", "energy_above_hull_meV_per_atom": 0, "magnetic_order": "none"}, "notes_on_the_results": {"notes": ["Every transition is moved up by 1.38 eV, which makes the least direct gap 9.42 eV, as in HSE06. That is also its band gap.", "The transition across r²SCAN's least direct gap, at Γ, is forbidden or nearly so: its Kane energy 2|p|²/m is under 0.01 eV. The first transition at that point whose mean Kane energy is 1 eV or more lies 1.52 eV higher.", "Some polarisation reaches 1 per μm at 9.59 eV, and at 10.59 eV all of them do, a spread of 1.00 eV. By axis, it is first reached at 10.53 eV along a, 9.59 eV along b and 10.59 eV along c.", "Up to 16 eV, the mean ε₂, smoothed by 0.1 eV, has a peak of 1.2 at 14.5 eV."]}, "run_times": {"this_property": ["HSE06 single point with band energies (72 atoms, 8 k-points, bands at 4 k-points): 25 s on 32 vCPUs (AMD EPYC).", "r²SCAN single point with independent-particle optics (72 atoms, 36 k-points, 18-point k-mesh for the optics, 366 bands, k·p interpolation between the k-points): 86 s on 16 vCPUs (AMD EPYC).", "r²SCAN single point with independent-particle optics (72 atoms, 36 k-points, 1 k-point for the optics, 139 empty bands): 30 s on 16 vCPUs (AMD EPYC).", "Together these used 44 vCPU-minutes."]}}